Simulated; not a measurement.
{"film": "amorphous Ga–Zn oxide (Ga:Zn = 5:1)", "defect": "one added Cl", "series": "Added Cl atoms in amorphous Ga–Zn oxide (Ga:Zn = 5:1), from site to site", "method": "Plane-wave PAW DFT in our DFT code, at the one k-point (¼, ¼, ¼) and at the film's own fixed lattice. r²SCAN found the structures, with the middle of a smooth cutoff at 330 eV in the searches and then at 540 eV. HSE06, DD-PBE0 and HISS are single points at those structures, at 510 eV. DD-PBE0 has 1/ε∞ = 0.309 of exact exchange, by the film's calculated ε∞, and HISS is a double range-separated hybrid. An even number of electrons was relaxed without spin, and then tested for a lower magnetic state in r²SCAN, but not in the hybrids. \"HSE06, relaxed\" is no single point, but has each structure converged again in HSE06. At each charge DFT relaxed starting structures about the site. Where a first round of those gave a form of the wanted sort, with an even number of electrons, a learned potential proposed more. The lowest form of that sort was taken, which needn't be the lowest in the cell. Where hops were searched, it then settled, step by step, into any lower minimum that it reaches with its charge kept, either over less than 0.2 eV or, if that minimum is no hop away, by a way no higher than its lowest hop. The film wasn't annealed about it. Only the ion Cl⁻ was searched, between the film's atoms or in the place of an O that it pushes out. The first starts lay within about 3.5 Å of the chosen O, and were followed wherever they relaxed to. A formation energy has the Fermi level at the same method's conduction edge, counts Cl from ½Cl₂ at rest, and has Kumagai and Oba's correction for a charge's images. The edges are from a 2×2×2 mesh through Γ. Electrons that spread over more than a quarter of the atoms are the band's, and give no value. Atoms' charges and spins, lengths and harmonic wavenumbers are r²SCAN's, the last with all but the defect's own atoms held. A free energy adds the ideal gases, those atoms' modes and an O₂'s spin states, less the chosen O's three modes for each O of the film that those atoms include or replace, and no other change in the film's vibrations or edges. To see whether the glass itself had relaxed, each of r²SCAN's forms was undone and relaxed, which can miss a gain. A form one hop away wasn't, and may include one. It's the end of a hop that was recorded, and others may end lower. In, Ga and Zn count as bonded to O, F or N within 2.65, 2.35 and 2.5 Å, and to Cl within 0.35 more. Two anions are bonded within 2.1 Å, or 2.3 with Cl. A metal's count of O leaves out an added O₂. Its bond to O is broken or made if it passes that length by 0.15 Å on both sides. Coordinates are in Å from the middle of the defect's anions, or from the O that has most of a lone hole, as are a form's distances to the chosen site and to other forms. The film's change leaves out any atom that is added or taken out, with its bonds.", "film's_making": "The film is modelled by 8 cubic, periodic and stoichiometric cells of 174 atoms, with no surface and no hydrogen of their own. A learned potential cooled each from a melt, at 10 K/ps from 1,900 to 700 K, at no pressure. r²SCAN relaxed the cells to zero pressure, though a cube keeps a shear stress of about 1 GPa, and aged them: it put a vacancy (neutral, and +2) or a proton at each O, or a hydride beside each metal atom, relaxed, undid that and relaxed again, and kept any form that was over 0.04 eV lower with no O–O or metal–metal bond. A wider search can still find lower ones. A sputtered or ALD film isn't made so, and its structure may differ.", "known_errors": "At 30 sites of ten such defects in three compositions, r²SCAN's search was repeated with up to twice the starts and other random shakes. Of their 55 forms, 51 kept their energy within 0.05 eV. The other four differed by 0.3 to 0.5 eV (20 to 35% of r²SCAN's mean gap), two each way, so a search can miss a lower form. In cells four times as large, relaxed again in r²SCAN at the lower cutoff and with no new search, 55 formation energies moved by 0.13 eV, and 39 levels by 0.12 (root mean squares; both about 9% of that gap). Those of charged added O, of two holes and of two trapped electrons moved by up to 0.5. At the same structures, 16 r²SCAN levels differed in VASP by 0.04 eV, and 47 formation energies by 0.08 (root mean squares; 3 and 6% of that gap).", "lab_check": "No energy or level of this defect in an amorphous film was compared with a measurement, so those and their trends with composition are unchecked. In crystals, the enthalpies of making ZnCl₂, GaCl₃ and InCl₃ from their metals' oxides and Cl₂, with O₂ given off, were compared with measured ones, at 298 K and with r²SCAN's harmonic modes. HSE06's were 0.06 eV off for each Cl (a root mean square; 25% of these small enthalpies), within our bar of 0.2 eV, r²SCAN's 28%, DD-PBE0's 24% and HISS's 9%. HSE06's changes between metals were off by 12% of the measured changes, within our bar of 50%. None has dispersion, which would lower these open crystals, so errors may cancel there. HSE06's gap of amorphous InGaZnO₄ is 21% under measured ones, and DD-PBE0's and HISS's are 8 to 9% over.", "cell": {"atoms": "Ga60 Zn12 O102", "side_Å": 12.8, "film's_density_g/cm³": 5.2}, "site": "cell 8, site 132, an O that was chosen at random, apart from its cell's others", "cell's_gap_eV": {"r²SCAN": 2.38, "HSE06": 3.63, "DD-PBE0": 4.95, "HISS": 4.63, "HSE06, relaxed": 3.66}, "calculated_static_permittivity_in_the_correction": 11.0, "charges": [{"charge": "−1", "starting_structures": "45", "it_is": "a chloride ion", "its_anions": [{"atom": "Cl", "its_metals_(and_how_many_O_each_has)": "Zn at 2.26 Å (3 O), Ga at 2.49 Å (4 O), Zn at 2.76 Å (4 O)", "Bader_charge_e": -0.65}], "from_the_chosen_site_Å": 5.32, "film's_change": {"furthest_move": "O by 1.24 Å", "move_over_0.5_Å": "1 O", "bonds_broken": "1 Ga–O and 1 Zn–O", "bonds_made": "1 Ga–O"}, "atoms_within_3.5_Å_xyz": "Cl 0.00 0.00 0.00; Zn 1.60 -1.21 -1.04; Ga -0.83 1.41 -1.87; Zn -2.75 -0.17 -0.14; O -1.20 -0.90 2.36; O -0.61 -0.28 -2.72; O 0.18 2.03 2.00; Ga -1.19 0.95 2.53; O 0.15 2.82 -1.08; Ga 1.09 2.88 0.55; O -2.59 1.51 -1.16; O 1.30 -2.19 2.08; O -2.70 1.30 1.53; O 3.26 -0.81 -0.06; O -2.73 -1.68 -1.24; O 1.41 -3.10 -0.53", "its_own_atoms'_wavenumbers_cm⁻¹": [286, 223, 142], "formation_energy_eV": {"r²SCAN": -1.16, "HSE06": -1.11, "DD-PBE0": -1.77, "HISS": -1.73, "HSE06, relaxed": -1.13}, "of_which_the_images'_correction_in_r²SCAN_eV": 0.16, "to_add_for_a_free_energy_eV": {"against": "1 bar of Cl₂", "100 °C": 0.35}}], "note_on_the_runs": "A run of rough relaxations has up to four, with the time of all and the steps of the longest.", "run_times": ["rough r²SCAN relaxations of a search, in our DFT code, 14 runs (174 to 175 atoms): 49 to 3,131 s each on 4 vCPUs (AMD EPYC, Intel Xeon).", "relaxations with a learned potential, and not DFT (175 atoms): 7 s on one shared H100.", "r²SCAN relaxation and single point, in our DFT code, 3 runs (174 to 175 atoms): 141 to 509 s each on 8 vCPUs (AMD EPYC, Intel Xeon).", "single points in HSE06, DD-PBE0, HISS, with the search for lower states, in our DFT code, 2 runs (174 to 175 atoms): 38 s each on one H100.", "HSE06 relaxation and single point, in our DFT code, 2 runs (174 to 175 atoms): 22 to 32 s each on one H100.", "r²SCAN force constants by finite differences, in our DFT code, 2 runs (174 to 175 atoms): 233 to 383 s each on 8 vCPUs (AMD EPYC, AMD EPYC 9755).", "the molecule Cl₂ in each method, with its modes, in our DFT code (2 atoms): 144 s on 8 vCPUs (AMD EPYC).", "single points in r²SCAN, HSE06, DD-PBE0, HISS, with the search for lower states, in our DFT code (174 atoms): 127 s on one H100.", "single points in HSE06, with the search for lower states, in our DFT code (174 atoms): 49 s on one H100."]}